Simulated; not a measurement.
{"what": "Modifying a surface, as before an etch: added Br, on bare Pd(111)", "coverage": "12 Br atoms in the cell, which is 15.3 per nm², or 1 for each (1×1) cell of the unreconstructed face", "series": "The coverage changes, through 1, 3, 4, 6, 9 and 12 in the cell.", "method": "Plane-wave PAW DFT in our DFT code, with a smooth cutoff centred on 570 eV, a shifted 4×4 mesh, a dipole correction, and Gaussian smearing of 0.2 eV, extrapolated to zero. Slabs and gases were relaxed in r²SCAN+rVV10. RPBE and rev-vdW-DF2 are single points on the r²SCAN+rVV10 structures and lattice, and of those only rev-vdW-DF2 has dispersion. The cell keeps the untreated lattice, so a modified layer can be strained. Energies have no zero-point, thermal or spin–orbit terms, and none is a barrier. Each slab's energy had a search for lower electronic states, spin-polarised ones included. Each gas is the lowest of a few shapes, in each functional's own lowest spin, which needn't be the measured ground state.", "starting_surface": "Pd₆₀, over 78.6 Å². The slab was cut from the bulk crystal, with 5 atomic layers. The lowest 2 are held at the bulk's places.", "search": "Basin hopping with short anneals, on the learned potentials PET-MAD-XS and PET-MAD-S (1.6), which have no spin, tried 22,095 structures, with the added atoms on the surface, in its bonds and beneath it. From the lowest, 200 more were tried on another learned potential. In at least one round the lowest there didn't count, as part of its layer had come off or stood too high. The lowest structures on like materials, at a lower coverage (repeated at other sites) and with other added elements were also tried here, first on a learned potential. The surface's own atoms could move, but none was added or lost. A structure didn't count if a molecule had come off, if two like added atoms had bonded, if one lay among the held atoms, or if it stood over 6 Å above the starting top. DFT calculated 21 of them and relaxed 12, with PET-MAD-S choosing the optimiser's steps. The lowest in this cell needn't be the real surface's form, nor one that it can reach.", "known_errors": "This kind's check against measurements passed for structures, and missed for energies and levels. In r²SCAN+rVV10, 25 bond lengths of adatoms on metals, Si and Ge were off by a mean 1.3% (0.03 Å), and the commonest site was right in all 30 layers, though for I on Ni(100) the lowest structure was a rebuilt one, and not the measured overlayer. It overbound H, O, Cl and I on metals by a mean 12% of the bond to the free atom (0.41 eV in 14 cases, against a mark of 8%), and by 28% in the four with a halogen. On those 14, rev-vdW-DF2 erred by 12% and RPBE by 5%. They take the lowest calculated coverage, which can be below the measured one. In r²SCAN+rVV10, eight changes of a work function, ionisation energy or electron affinity were off by a mean 38% (0.51 eV, against a mark of 25%), and 11 of 12 measured signs were right. The largest error was 87% (2.6 eV), for O on diamond, where the search found a rebuilt layer that the real surface needn't have. Against nine measured enthalpies of reactions among main-group gases, the bare electronic energies were off by a mean 2% (0.16 eV) in r²SCAN+rVV10, 8% in RPBE, 5% in rev-vdW-DF2 and 2% in HSE06. Against four of tungsten's fluorides, which also lack spin–orbit coupling, r²SCAN+rVV10 overbound by a mean 7% (0.9 eV). Removal energies haven't been checked against measurements, and aren't etch rates. They can jump by several eV between coverages, with how well the hole heals. Of about 1,600 whose remaining atoms another calculation also reached, a fifth were over 10% lower with the rest in its lowest known form. RPBE's removal energies can be far below the others'. In one test each on Si, TiN and HfO₂, relaxing the slabs in RPBE at its own volume raised them by 1, 5 and 19% (up to 0.65 eV), which closed under a fifth of that difference. A second search, twice as hard and from another seed, ended over 0.05 eV a cell above or below the first in 3 of 78 plain overlayers, and in 33 of 76 rebuilt layers. Those 33 differed by a median 3% of the mean reaction energy (0.04 eV), and four by over 10%. On the same structures and one k-point, VASP differed from our DFT code by a mean 0.7% in both 173 reaction energies (0.01 eV) and 100 removal energies (0.03 eV). Lower structures can still have been missed. A rebuilt layer's shift of levels depends on the structure that its search ended in, which all the methods share. In 76 such layers a second search moved it by a mean 22% (0.24 eV) in r²SCAN+rVV10, and by up to 2 eV, with a change of sign. It moved 78 plain overlayers' shifts by a mean 4%, and seven of those by 0.05 to 0.5 eV.", "doubts": ["Some of these results are doubtful; see the notes after them."], "lowest_structure_in_r²SCAN+rVV10": "Back bonds broken in the cell: 30. Added atoms that lie beneath a neighbour: 4. Atoms other than H, N, O, S and halogens that lie over 1.2 Å from the starting places that they best match: 4 Pd (up to 5.2 Å; 4 lifted by over 1.5 Å, and at most 4.9).", "reaction_energies_eV (negative is downhill)": [{"reaction": "1/2 Br₂(g) → Br(surface)", "mean_from_the_starting_surface": {"r²SCAN+rVV10": -1.15, "RPBE": -0.56, "rev-vdW-DF2": -0.98}, "methods_on_its_sign": "they agree", "mean_from_9_to_12_in_the_cell": {"r²SCAN+rVV10": -0.57, "RPBE": -0.35, "rev-vdW-DF2": -0.47}}, {"reaction": "Br(g) → Br(surface)", "mean_from_the_starting_surface": {"r²SCAN+rVV10": -2.32, "RPBE": -1.68, "rev-vdW-DF2": -2.22}, "methods_on_its_sign": "they agree"}, {"reaction": "HBr(g) → Br(surface) + 1/2 H₂(g)", "mean_from_the_starting_surface": {"r²SCAN+rVV10": -0.62, "RPBE": -0.09, "rev-vdW-DF2": -0.53}, "methods_on_its_sign": "they agree"}], "taking_off_an_atom": {"about": "The energy to take one atom of the surface into the gas, alone or with ligands from within 5 Å. PET-MAD-S ranked up to 12 unlike atoms that have enough within that reach, mostly with only their own and the nearest others, and DFT relaxed what the easiest of those left behind. That had no further search, so each value is an upper bound on its reaction's energy in this cell. A lone atom was taken from a modified site. Bonds and moves are net changes, since a like atom can drop into the hole. Only these products were tried.", "from_this_surface": [{"leaves_as": "Pd(g)", "its_unpaired_electrons_in_r²SCAN+rVV10": 0, "energy_eV": {"r²SCAN+rVV10": 4.63, "RPBE": 3.28, "rev-vdW-DF2": 4.05}, "methods_on_the_sign": "they agree", "bonds_cut": {"Pd–Br": 4}, "atoms_tried": 4, "largest_move_of_the_rest_Å": 0.91, "doubts": ["Some of these results are doubtful; see the notes after them."], "notes_on_the_results": {"doubts": ["It's magnetic in r²SCAN+rVV10 (21.3 μB over all atoms) but hardly or not at all in RPBE, so that may be r²SCAN's known excess of magnetism.", "In r²SCAN+rVV10 the program warned of: unconfirmed state.", "In RPBE the program warned of: unconfirmed state.", "In rev-vdW-DF2 the program warned of: unconfirmed state."]}}, {"leaves_as": "PdBr₂(g)", "its_unpaired_electrons_in_r²SCAN+rVV10": 2, "energy_eV": {"r²SCAN+rVV10": 3.35, "RPBE": 1.95, "rev-vdW-DF2": 2.93}, "methods_on_the_sign": "they agree", "bonds_cut": {"Pd–Br": 4}, "net_bonds_gained_by_the_rest": {"Pd–Br": 2, "Pd–Pd": 3}, "its_ligands": "It had 2 of its 2 ligands already.", "atoms_tried": 4, "largest_move_of_the_rest_Å": 2.24, "doubts": ["Some of these results are doubtful; see the notes after them."], "notes_on_the_results": {"doubts": ["It's magnetic in r²SCAN+rVV10 (20.1 μB over all atoms) but hardly or not at all in RPBE, so that may be r²SCAN's known excess of magnetism.", "In r²SCAN+rVV10 the program warned of: unconfirmed state.", "In RPBE the program warned of: unconfirmed state.", "In rev-vdW-DF2 the program warned of: unconfirmed state."]}}], "from_the_starting_surface": [{"leaves_as": "Pd(g)", "its_unpaired_electrons_in_r²SCAN+rVV10": 0, "energy_eV": {"r²SCAN+rVV10": 5.48, "RPBE": 3.9, "rev-vdW-DF2": 4.99}, "methods_on_the_sign": "they agree", "bonds_cut": {"Pd–Pd": 9}, "atoms_tried": 1, "largest_move_of_the_rest_Å": 0.06, "doubts": ["Some of these results are doubtful; see the notes after them."], "notes_on_the_results": {"doubts": ["It's magnetic in r²SCAN+rVV10 (23.8 μB over all atoms) but hardly or not at all in RPBE, so that may be r²SCAN's known excess of magnetism.", "In r²SCAN+rVV10 the program warned of: unconfirmed state.", "In RPBE the program warned of: unconfirmed state.", "In rev-vdW-DF2 the program warned of: unconfirmed state."]}}]}, "the_modified_layer": {"about": "All in r²SCAN+rVV10, as means over each group. For the surface's own atoms, two numbers are the values before and after the modification. Bonds are judged by distance. A back bond joins two of the starting surface's atoms, other than H and terminal groups, and counts as broken once it's 25% longer or another atom has gone into it. ICOHP (more negative for a stronger covalent bond, and not a bond energy) and the bond order ICOBI come from our DFT code's own, still provisional projection, and compare only between bonds of the same elements. Bader's charges are left out where their basins are in doubt. Löwdin's depend on the projection, and show only trends.", "added_atoms": [{"atoms": "6 Br, bonded to 2 Pd", "height_over_those_Å": 1.0, "Bader_charge_e": -0.25, "Löwdin_charge_e": -0.19, "Br–Pd": {"length_Å": 2.465, "range_Å": [2.43, 2.55], "ICOHP_eV": -2.16, "ICOBI": 0.39}}, {"atoms": "2 Br, bonded to 3 Pd, with at least one of those over 0.6 Å above it", "height_over_those_Å": 0.64, "Bader_charge_e": -0.27, "Löwdin_charge_e": -0.18, "Br–Pd": {"length_Å": 2.559, "range_Å": [2.47, 2.63], "ICOHP_eV": -1.62, "ICOBI": 0.26}}, {"atoms": "1 Br, bonded to 4 Pd, with at least one of those over 0.6 Å above it", "height_over_those_Å": -0.36, "Bader_charge_e": -0.21, "Löwdin_charge_e": -0.05, "Br–Pd": {"length_Å": 2.549, "range_Å": [2.48, 2.65], "ICOHP_eV": -1.57, "ICOBI": 0.25}}, {"atoms": "1 Br, bonded to 4 Pd", "height_over_those_Å": 0.91, "Bader_charge_e": -0.28, "Löwdin_charge_e": -0.2, "Br–Pd": {"length_Å": 2.71, "range_Å": [2.57, 2.97], "ICOHP_eV": -1.1, "ICOBI": 0.18}}, {"atoms": "1 Br, bonded to 2 Pd, with at least one of those over 0.6 Å above it", "height_over_those_Å": 0.71, "Bader_charge_e": -0.28, "Löwdin_charge_e": -0.21, "Br–Pd": {"length_Å": 2.464, "range_Å": [2.43, 2.49], "ICOHP_eV": -2.12, "ICOBI": 0.36}}, {"atoms": "1 Br, bonded to 3 Pd", "height_over_those_Å": 2.04, "Bader_charge_e": -0.31, "Löwdin_charge_e": -0.26, "Br–Pd": {"length_Å": 2.648, "range_Å": [2.5, 2.88], "ICOHP_eV": -1.35, "ICOBI": 0.22}}], "lowest_and_highest_added_atom_over_the_starting_top_Å": [0.27, 5.64], "mean_distance_to_the_nearest_like_added_atom_Å": {"Br": 3.45}, "the_surface's_atoms": [{"atoms": "3 Pd, bonded to 1 Br of the added atoms", "rise_Å": 0.03, "Bader_charge_e": [-0.01, 0.09], "change_of_Löwdin_charge_e": 0.08, "size_of_the_Hirshfeld_moment_μB": [0.38, 0.34], "back_bonds_an_atom": {"before": 10.0, "kept": 8.0, "broken": 2.0}, "kept_back_bonds": {"to": "Pd", "length_Å": [2.752, 2.749], "ICOHP_eV": [-0.89, -0.9], "ICOBI": [0.158, 0.162]}}, {"atoms": "6 Pd, bonded to 2 Br of the added atoms", "rise_Å": -0.05, "Bader_charge_e": [-0.04, 0.15], "change_of_Löwdin_charge_e": 0.17, "size_of_the_Hirshfeld_moment_μB": [0.35, 0.33], "back_bonds_an_atom": {"before": 9.0, "kept": 7.2, "broken": 1.8}, "kept_back_bonds": {"to": "Pd", "length_Å": [2.755, 2.77], "ICOHP_eV": [-0.9, -0.85], "ICOBI": [0.169, 0.158]}}, {"atoms": "4 lifted Pd, bonded to 4 Br of the added atoms", "rise_Å": 4.0, "Bader_charge_e": [-0.04, 0.45], "change_of_Löwdin_charge_e": 0.37, "size_of_the_Hirshfeld_moment_μB": [0.35, 0.02], "back_bonds_an_atom": {"before": 9.0, "kept": 0.5, "broken": 8.5}, "kept_back_bonds": {"to": "Pd", "length_Å": [2.751, 3.349], "ICOHP_eV": [-0.96, -0.14], "ICOBI": [0.18, 0.042]}}], "broken_back_bonds_in_the_cell": 30, "the_cell's_net_and_summed_absolute_moments_μB": {"before": [24.22, 24.2], "after": [21.7, 22.0]}}, "levels_eV": {"work_function_before_and_after": {"r²SCAN+rVV10": [5.26, 5.59], "RPBE": [5.03, 5.31], "rev-vdW-DF2": [5.5, 5.6]}, "its_change": {"r²SCAN+rVV10": 0.33, "RPBE": 0.29, "rev-vdW-DF2": 0.1}}, "other_structures": {"others_that_r²SCAN+rVV10_relaxed_to_within_0.01_to_0.2_eV_a_cell": 5, "some_with_other_sites_or_bonds (which needn't be the next lowest)": [{"r²SCAN+rVV10_energy_above_this_one_eV_a_cell": 0.09, "added_atoms": "4 Br bonded to 2 Pd, with at least one of those over 0.6 Å above it; 3 Br bonded to 2 Pd; 2 Br bonded to 3 Pd, with at least one of those over 0.6 Å above it; 1 Br bonded to 3 Pd; 1 Br bonded to 4 Pd, with at least one of those over 0.6 Å above it; 1 Br bonded to 7 Pd. Broken bonds of the surface's own: 29."}]}, "structure": {"about": "Relaxed in r²SCAN+rVV10, in Cartesian Å, and without its 36 deepest atoms.", "cell": [[9.529, 0.0, 0.0], [-4.765, 8.253, 0.0], [0.0, 0.0, 28.0]], "added": ["Br 7.63 0.29 16.62", "Br 1.14 1.88 16.60", "Br 2.81 5.08 16.09", "Br 4.35 0.46 15.81", "Br -0.62 5.40 15.29", "Br 6.05 5.77 13.41", "Br 1.72 1.01 13.39", "Br 3.12 8.15 13.06", "Br 5.10 2.36 12.95", "Br 2.31 4.62 12.69", "Br -0.89 3.68 11.84", "Br 0.11 7.16 11.25"], "others": ["Pd 1.22 6.91 15.87", "Pd -0.22 0.72 14.90", "Pd 2.02 3.20 14.71", "Pd -1.90 7.31 14.43", "Pd -3.02 5.56 10.97", "Pd 8.70 1.26 10.97", "Pd 4.02 6.86 10.97", "Pd -3.15 8.24 10.94", "Pd 4.06 4.13 10.93", "Pd 1.54 2.85 10.92", "Pd 3.98 1.27 10.92", "Pd 6.46 2.73 10.89", "Pd 0.80 6.88 8.85", "Pd 3.15 5.48 8.78", "Pd 3.16 8.23 8.74", "Pd 0.79 1.40 8.74", "Pd -1.58 5.50 8.74", "Pd 5.56 6.88 8.73", "Pd 0.78 4.16 8.73", "Pd -1.57 2.77 8.72", "Pd -1.58 8.25 8.71", "Pd 5.57 4.14 8.71", "Pd 3.18 2.75 8.71", "Pd 5.58 1.37 8.70"]}, "notes_on_the_results": {"doubts": ["It's magnetic in r²SCAN+rVV10 (22.0 μB over all atoms) but hardly or not at all in RPBE, so that may be r²SCAN's known excess of magnetism.", "In r²SCAN+rVV10 the program warned of: unconfirmed state.", "In RPBE the program warned of: unconfirmed state.", "In rev-vdW-DF2 the program warned of: unconfirmed state.", "Of the starting surface: It's magnetic in r²SCAN+rVV10 (24.2 μB over all atoms) but hardly or not at all in RPBE, so that may be r²SCAN's known excess of magnetism."]}, "run_times": ["r²SCAN+rVV10 relaxation of the starting surface in our DFT code, with other functionals' single points (60 atoms): 1,795 s on 16 vCPUs (AMD EPYC).", "r²SCAN+rVV10 relaxations of a gas in our DFT code, with other functionals' single points, 6 runs (1 to 3 atoms): 29 to 2,211 s each on 8 vCPUs (AMD EPYC, Intel Xeon).", "relaxations with the treatment undone, on the learned potential PET-MAD-S (1.6): 20 s on 32 vCPUs (Intel Xeon 6975P-C).", "r²SCAN+rVV10 relaxations of the surfaces that products leave behind, in our DFT code, with other functionals' single points, 2 runs (59 to 69 atoms): 1,076 to 5,216 s each on 32 vCPUs (AMD EPYC, Intel Xeon 6975P-C).", "basin hopping on the learned potentials PET-MAD-XS and PET-MAD-S (1.6), 2 runs (72 atoms): 1,648 to 2,111 s each on 16 vCPUs (AMD EPYC, Intel Xeon).", "random changes to structures, with no calculation: 7 s on 4 vCPUs (AMD EPYC).", "relaxations with a learned potential, and not DFT, 4 runs (72 atoms): 2 to 12 s each on one shared H100.", "r²SCAN+rVV10 relaxations of a coverage's candidates in our DFT code, with other functionals' single points, 2 runs (72 atoms): 2,615 to 12,557 s each on 32 vCPUs (AMD EPYC 9755, Intel Xeon)."]}